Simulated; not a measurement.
{"series": "surface segregation, as the dopant changes (crystal: Si; face: (001)-2×1; cover: none)", "what_changes": "the dopant", "about": "These values are gathered from the members' own records, and the series may have further members that aren't given here. A pair of members is compared in the methods that have both. The methods disagree on it if two put it in opposite orders, each by more than any stated margin, and it's otherwise too close to tell if one is within that margin. Signs are counted likewise. A percentage is null where the mean size is within the margin. Agreement between methods doesn't show that they're right.", "quantities": [{"quantity": "the segregation energy from a deep layer to the lowest site in the outermost layer of the atoms that it replaces, with any cover left in place, in eV", "methods_and_checks": ["Plane-wave PAW DFT on slabs in the DFT code, with no zero-point terms. The structures were relaxed with r²SCAN+rVV10, and any other method is a single point on those. This sort of step missed our check against measurements. Against 6 measured segregation enthalpies on Si(001) and Ge(001), r²SCAN+rVV10 was off by 0.29 eV on average (53% of their mean size), and too low in 4. On the same structures the error was 0.30 eV (53%) in HSE06-D3(BJ), 0.26 eV (47%) in rev-vdW-DF2, 0.28 eV (51%) in RPBE. Of 9 differences over 0.3 eV between those cases, r²SCAN+rVV10 had the right sign in 8, and was off by 0.39 eV (72%) on average. The references are all one laboratory's, from growth that may not have reached equilibrium, and no compound was checked. RPBE has no dispersion term, so can put a state that dispersion binds, as it does a large adsorbed molecule, far too high. The methods' agreement is therefore also counted without it. "], "members": [{"member": "Al", "note": "Its own record lists a doubt. The program warned of one of its states in HSE06-D3(BJ).", "r²SCAN+rVV10": -1.32, "HSE06-D3(BJ)": -1.46, "rev-vdW-DF2": -1.07, "RPBE": -1.07}, {"member": "As", "note": "Its own record lists a doubt. Its deep reference's carrier lies at the surface, so the value depends on that depth. The program warned of one of its states in HSE06-D3(BJ).", "r²SCAN+rVV10": -1.34, "HSE06-D3(BJ)": -1.31, "rev-vdW-DF2": -1.17, "RPBE": -1.22}, {"member": "Bi", "note": "Its own record lists a doubt. Its deep reference's carrier lies at the surface, so the value depends on that depth. The program warned of one of its states in HSE06-D3(BJ).", "r²SCAN+rVV10": -2.27, "HSE06-D3(BJ)": -2.14, "rev-vdW-DF2": -2.12, "RPBE": -2.2}, {"member": "C", "r²SCAN+rVV10": -0.85, "HSE06-D3(BJ)": -0.78, "rev-vdW-DF2": -0.69, "RPBE": -0.74}, {"member": "Ga", "note": "Its own record lists a doubt. On a finer k-mesh, r²SCAN+rVV10 gives -1.21 eV. The program warned of one of its states in HSE06-D3(BJ).", "r²SCAN+rVV10": -1.23, "HSE06-D3(BJ)": -1.4, "rev-vdW-DF2": -1.05, "RPBE": -1.1}, {"member": "Ge", "r²SCAN+rVV10": -0.34, "HSE06-D3(BJ)": -0.33, "rev-vdW-DF2": -0.41, "RPBE": -0.43}, {"member": "In", "note": "Its own record lists a doubt.", "r²SCAN+rVV10": -1.74, "HSE06-D3(BJ)": -1.8, "rev-vdW-DF2": -1.55, "RPBE": -1.61}, {"member": "N", "note": "Its own record lists a doubt.", "r²SCAN+rVV10": -2.42, "HSE06-D3(BJ)": -2.29, "rev-vdW-DF2": -2.18, "RPBE": -2.17}, {"member": "P", "note": "Its own record lists a doubt. Its deep reference's carrier lies at the surface, so the value depends on that depth. The program warned of one of its states in HSE06-D3(BJ).", "r²SCAN+rVV10": -1.13, "HSE06-D3(BJ)": -1.13, "rev-vdW-DF2": -0.92, "RPBE": -0.98}, {"member": "Pb", "r²SCAN+rVV10": -1.75, "HSE06-D3(BJ)": -1.64, "rev-vdW-DF2": -1.83, "RPBE": -1.92}, {"member": "S", "note": "Its own record lists a doubt. On a finer k-mesh, r²SCAN+rVV10 gives -3.02 eV. Its deep reference's carrier lies at the surface, so the value depends on that depth. The program warned of one of its states in HSE06-D3(BJ).", "r²SCAN+rVV10": -3.1, "HSE06-D3(BJ)": -3.28, "rev-vdW-DF2": -2.89, "RPBE": -2.94}, {"member": "Sb", "note": "Its own record lists a doubt. Its deep reference's carrier lies at the surface, so the value depends on that depth. The program warned of one of its states in HSE06-D3(BJ).", "r²SCAN+rVV10": -1.69, "HSE06-D3(BJ)": -1.58, "rev-vdW-DF2": -1.56, "RPBE": -1.61}, {"member": "Sn", "r²SCAN+rVV10": -0.99, "HSE06-D3(BJ)": -0.91, "rev-vdW-DF2": -1.08, "RPBE": -1.1}, {"member": "Te", "note": "Its own record lists a doubt. On a finer k-mesh, r²SCAN+rVV10 gives -3.34 eV. The program warned of one of its states in HSE06-D3(BJ).", "r²SCAN+rVV10": -3.42, "HSE06-D3(BJ)": -3.53, "rev-vdW-DF2": -3.2, "RPBE": -3.28}], "agreement": {"margin": 0.03, "all methods but RPBE": {"on_each_member's_sign": {"agree": 14, "disagree": 0}, "on_each_pair's_order": {"agree": 83, "disagree": 4, "too_close_to_tell": 4}}, "all methods": {"on_each_member's_sign": {"agree": 14, "disagree": 0}, "on_each_pair's_order": {"agree": 82, "disagree": 4, "too_close_to_tell": 5}}, "HSE06-D3(BJ) against r²SCAN+rVV10": {"on_each_member's_sign": {"agree": 14, "disagree": 0}, "on_each_pair's_order": {"agree": 88, "disagree": 1, "too_close_to_tell": 2}, "mean_difference": 0.000714, "mean_absolute_difference_as_percent_of_the_mean_size": 5.6, "mean_absolute_difference_in_changes_between_members_as_percent_of_their_mean_size": 13.4}, "rev-vdW-DF2 against r²SCAN+rVV10": {"on_each_member's_sign": {"agree": 14, "disagree": 0}, "on_each_pair's_order": {"agree": 84, "disagree": 1, "too_close_to_tell": 6}, "mean_difference": 0.134, "mean_absolute_difference_as_percent_of_the_mean_size": 10.0, "mean_absolute_difference_in_changes_between_members_as_percent_of_their_mean_size": 12.8}, "RPBE against r²SCAN+rVV10": {"on_each_member's_sign": {"agree": 14, "disagree": 0}, "on_each_pair's_order": {"agree": 83, "disagree": 1, "too_close_to_tell": 7}, "mean_difference": 0.0871, "mean_absolute_difference_as_percent_of_the_mean_size": 8.3, "mean_absolute_difference_in_changes_between_members_as_percent_of_their_mean_size": 14.0}}}, {"quantity": "the segregation energy from a deep layer to the lowest site in the second outermost layer of the atoms that it replaces, with any cover left in place, in eV", "methods_and_checks": ["Plane-wave PAW DFT on slabs in the DFT code, with no zero-point terms. The structures were relaxed with r²SCAN+rVV10, and any other method is a single point on those. This sort of step missed our check against measurements. Against 6 measured segregation enthalpies on Si(001) and Ge(001), r²SCAN+rVV10 was off by 0.29 eV on average (53% of their mean size), and too low in 4. On the same structures the error was 0.30 eV (53%) in HSE06-D3(BJ), 0.26 eV (47%) in rev-vdW-DF2, 0.28 eV (51%) in RPBE. Of 9 differences over 0.3 eV between those cases, r²SCAN+rVV10 had the right sign in 8, and was off by 0.39 eV (72%) on average. The references are all one laboratory's, from growth that may not have reached equilibrium, and no compound was checked. RPBE has no dispersion term, so can put a state that dispersion binds, as it does a large adsorbed molecule, far too high. The methods' agreement is therefore also counted without it. "], "members": [{"member": "Al", "note": "Its own record lists a doubt. The program warned of one of its states in HSE06-D3(BJ).", "r²SCAN+rVV10": -0.78, "HSE06-D3(BJ)": -0.89, "rev-vdW-DF2": -0.59, "RPBE": -0.61}, {"member": "As", "note": "Its own record lists a doubt. Its deep reference's carrier lies at the surface, so the value depends on that depth. The program warned of one of its states in HSE06-D3(BJ).", "r²SCAN+rVV10": -0.33, "HSE06-D3(BJ)": -0.36, "rev-vdW-DF2": -0.33, "RPBE": -0.33}, {"member": "Bi", "note": "Its own record lists a doubt. Its deep reference's carrier lies at the surface, so the value depends on that depth. The program warned of one of its states in HSE06-D3(BJ).", "r²SCAN+rVV10": -0.63, "HSE06-D3(BJ)": -0.59, "rev-vdW-DF2": -0.61, "RPBE": -0.65}, {"member": "C", "r²SCAN+rVV10": -0.29, "HSE06-D3(BJ)": -0.18, "rev-vdW-DF2": -0.23, "RPBE": -0.26}, {"member": "Ga", "note": "Its own record lists a doubt. On a finer k-mesh, r²SCAN+rVV10 gives -0.6 eV. The program warned of one of its states in HSE06-D3(BJ).", "r²SCAN+rVV10": -0.63, "HSE06-D3(BJ)": -0.8, "rev-vdW-DF2": -0.5, "RPBE": -0.49}, {"member": "Ge", "r²SCAN+rVV10": -0.01, "HSE06-D3(BJ)": -0.02, "rev-vdW-DF2": -0.05, "RPBE": -0.04}, {"member": "In", "note": "Its own record lists a doubt.", "r²SCAN+rVV10": -1.02, "HSE06-D3(BJ)": -1.05, "rev-vdW-DF2": -0.9, "RPBE": -0.94}, {"member": "N", "note": "Its own record lists a doubt.", "r²SCAN+rVV10": -0.99, "HSE06-D3(BJ)": -0.88, "rev-vdW-DF2": -0.99, "RPBE": -0.99}, {"member": "P", "note": "Its own record lists a doubt. Its deep reference's carrier lies at the surface, so the value depends on that depth. The program warned of one of its states in HSE06-D3(BJ).", "r²SCAN+rVV10": -0.35, "HSE06-D3(BJ)": -0.39, "rev-vdW-DF2": -0.33, "RPBE": -0.34}, {"member": "Pb", "r²SCAN+rVV10": -0.49, "HSE06-D3(BJ)": -0.36, "rev-vdW-DF2": -0.59, "RPBE": -0.61}, {"member": "S", "note": "Its own record lists a doubt. On a finer k-mesh, r²SCAN+rVV10 gives -1.13 eV. Its deep reference's carrier lies at the surface, so the value depends on that depth. The program warned of one of its states in HSE06-D3(BJ).", "r²SCAN+rVV10": -1.21, "HSE06-D3(BJ)": -1.37, "rev-vdW-DF2": -1.04, "RPBE": -1.04}, {"member": "Sb", "note": "Its own record lists a doubt. Its deep reference's carrier lies at the surface, so the value depends on that depth. The program warned of one of its states in HSE06-D3(BJ).", "r²SCAN+rVV10": -0.48, "HSE06-D3(BJ)": -0.48, "rev-vdW-DF2": -0.43, "RPBE": -0.46}, {"member": "Sn", "r²SCAN+rVV10": -0.3, "HSE06-D3(BJ)": -0.26, "rev-vdW-DF2": -0.34, "RPBE": -0.34}, {"member": "Te", "note": "Its own record lists a doubt. On a finer k-mesh, r²SCAN+rVV10 gives -1.33 eV. The program warned of one of its states in HSE06-D3(BJ).", "r²SCAN+rVV10": -1.41, "HSE06-D3(BJ)": -1.55, "rev-vdW-DF2": -1.17, "RPBE": -1.23}], "agreement": {"margin": 0.03, "all methods but RPBE": {"on_each_member's_sign": {"agree": 13, "disagree": 0, "too_close_to_tell": 1}, "on_each_pair's_order": {"agree": 77, "disagree": 4, "too_close_to_tell": 10}}, "all methods": {"on_each_member's_sign": {"agree": 13, "disagree": 0, "too_close_to_tell": 1}, "on_each_pair's_order": {"agree": 76, "disagree": 5, "too_close_to_tell": 10}}, "HSE06-D3(BJ) against r²SCAN+rVV10": {"on_each_member's_sign": {"agree": 13, "disagree": 0, "too_close_to_tell": 1}, "on_each_pair's_order": {"agree": 82, "disagree": 0, "too_close_to_tell": 9}, "mean_difference": -0.0186, "mean_absolute_difference_as_percent_of_the_mean_size": 12.6, "mean_absolute_difference_in_changes_between_members_as_percent_of_their_mean_size": 25.3}, "rev-vdW-DF2 against r²SCAN+rVV10": {"on_each_member's_sign": {"agree": 13, "disagree": 0, "too_close_to_tell": 1}, "on_each_pair's_order": {"agree": 80, "disagree": 1, "too_close_to_tell": 10}, "mean_difference": 0.0586, "mean_absolute_difference_as_percent_of_the_mean_size": 13.2, "mean_absolute_difference_in_changes_between_members_as_percent_of_their_mean_size": 24.9}, "RPBE against r²SCAN+rVV10": {"on_each_member's_sign": {"agree": 13, "disagree": 0, "too_close_to_tell": 1}, "on_each_pair's_order": {"agree": 80, "disagree": 2, "too_close_to_tell": 9}, "mean_difference": 0.0421, "mean_absolute_difference_as_percent_of_the_mean_size": 11.3, "mean_absolute_difference_in_changes_between_members_as_percent_of_their_mean_size": 22.8}}}]}